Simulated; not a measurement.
{"formula": "Sb2OSe2", "space_group": "C2/m", "property": "relaxed structure and formation energy", "method": {"name": "r²SCAN+rVV10", "program": "our DFT code", "known_error": "On layered crystals in our tests, it missed measured formation enthalpies by 0.08 eV per atom and volumes by 1.9% on average. Its competing phases and elements may have used any of our builds. Put on one zero, their energies agreed within 0.13 meV per atom in nine of ten, but about one magnetic run in fifty ended in another state."}, "notes": ["A learned potential took the relaxation's first steps, and DFT finished it. No distortion of lower symmetry was looked for, except any that an order of spins or orbitals brings, so the crystal may be unstable against one.", "The values with spin–orbit coupling rest on a further run, with no atom moved. All the others leave it out. In our tests on six compounds, our DFT code and VASP differed by 0.01 eV per atom on average in the coupling's effect on the formation energy.", "The hull is built from a list of measured and predicted phases of these elements, in the same method. Most of those were relaxed by a learned potential and then loosely by DFT, which in a few left the potential's cell as it was.", "A label such as Sb1 counts that element's sites, in the structure's order.", "The formation energy is relative to rhombohedral Sb, O₂ molecules and trigonal Se.", "Without spin–orbit coupling, a narrow gap in r²SCAN+rVV10 of a compound of Sb, Te, Hg or Tl can be too wide as well as too narrow."], "caution": "Some of these results are doubtful; see the notes after them.", "values": {"formation_energy_eV_per_atom": -0.67, "energy_above_hull_meV_per_atom": 6, "cohesive_energy_eV_per_atom": 3.44, "band_gap_eV": 1.08, "gap_is_direct": false, "least_direct_gap_eV": 1.17, "density_g_per_cm3": 5.8, "volume_Å3_per_atom": 23.91, "magnetic_order": "none", "formation_energy_with_spin_orbit_eV_per_atom": -0.658, "band_gap_with_spin_orbit_eV": 1.04, "least_direct_gap_with_spin_orbit_eV": 1.11, "dimensions_of_bonding": 2, "is_polar": false, "nearest_neighbours_Å": {"Sb–O": 2.02, "Sb–Se": 2.58}, "neighbours": {"Sb1": "5 Se (1 at 2.58, 2 at 2.84 and 2 at 2.96 Å) [SbSe₅ square pyramid]", "Sb2": "3 O (1 at 2.02 and 2 at 2.17 Å) and 1 Se at 2.63 Å [SbO₃Se, all to one side, with angles of 73, 86, 98 and 143°]", "O": "3 Sb (1 at 2.02 and 2 at 2.17 Å)", "Se1": "3 Sb (1 at 2.58 and 2 at 2.96 Å)", "Se2": "3 Sb (1 at 2.63 and 2 at 2.84 Å)"}, "shortest_distances_of_other_pairs_Å": {"Sb–Sb": 3.37}, "lowest_mixture_of_other_formulas": [{"formula": "Sb2Se3", "space_group": "Pnma", "share_of_atoms": 0.667, "formation_energy_eV_per_atom": -0.289, "structure_is_from": "the Materials Project"}, {"formula": "Sb2O3", "space_group": "Pccn", "share_of_atoms": 0.333, "formation_energy_eV_per_atom": -1.449, "structure_is_from": "the Materials Project"}], "energy_above_that_mixture_meV_per_atom": 6}, "structure": {"cell": {"a": 11.375, "b": 4.106, "c": 10.528, "beta": 103.53}, "sites": [["Sb", "4i", 0.1144, 0, 0.3786], ["Sb", "4i", 0.2009, 0, 0.8713], ["O", "4i", 0.2587, 0, 0.0677], ["Se", "4i", 0.3462, 0, 0.413], ["Se", "4i", 0.413, 0, 0.8119]], "relaxed_in": "r²SCAN+rVV10", "before_relaxation": {"source": "a calculated one, made by putting other elements into a structure from the Materials Project or the Crystallography Open Database and relaxing it with the learned potential PET-OMat", "space_group": "C2/m", "cell": {"a": 11.618, "b": 4.192, "c": 10.693, "beta": 101.95}, "sites": [["Sb", "4i", 0.1193, 0, 0.3843], ["Sb", "4i", 0.202, 0, 0.8734], ["O", "4i", 0.2625, 0, 0.0669], ["Se", "4i", 0.3477, 0, 0.4115], ["Se", "4i", 0.4083, 0, 0.8021]]}}, "notes_on_the_results": {"notes": ["Through its 5 Se, Sb1 shares edges with 4 Sb, and corners with 2 Sb (Sb–Se–Sb 102°). Through its 3 O and 1 Se, Sb2 shares edges with 2 Sb, and corners with 4 Sb (Sb–O/Se–Sb 102 to 143°).", "The strongest bonds, judged by their lengths, form layers, and the shortest contact between those is Se–Se at 3.55 Å.", "The Sb₂O₃ in the mixture lies 4 meV per atom below its usual form, which is in space group Fd-3m (COD 9007609).", "Another structure of this formula, one built by analogy with a form of Sb₂OS₂, in space group P-1, is level with the crystal, and has nearly the same volume.", "No moments survive from a start with parallel spins.", "The band gap is indirect, from a point near k = (0.87, 0.27, −0.47) to the zone-boundary point k = (1, 0, −0.5). The least direct gap lies at the zone-boundary point k = (1, 0, −0.5). Here k is in the reciprocal axes of the conventional cell."]}, "run_times": {"relaxation_and_ground_state": ["Our DFT code, r²SCAN+rVV10 single point, 2 runs (10 atoms): 8 s (30 k-points) and 58 s (48 k-points, spin-polarised) on 4 vCPUs.", "Our DFT code, r²SCAN+rVV10 relaxation (10 atoms, 48 k-points, 10 steps): 39 s on 4 vCPUs (Intel Xeon Platinum 8488C).", "Our DFT code, r²SCAN+rVV10 relaxation (10 atoms, 180 k-points, 5 steps): 23 s on 16 vCPUs (Intel Xeon).", "Our DFT code, r²SCAN+rVV10 single point with band energies, 2 runs (10 atoms, 48 k-points): 12 s (bands at 88 k-points) and 12 s (bands at 43 k-points) on 4 vCPUs.", "Our DFT code, r²SCAN+rVV10+SOC single point with band energies (10 atoms, 30 k-points, bands at 12 k-points): 48 s on 4 vCPUs (Intel Xeon Platinum 8259CL).", "Together these used 18 vCPU-minutes."]}}